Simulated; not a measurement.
{"formula": "CaAgSbTe3", "space_group": "P2_1/m", "property": "point defect", "of": {"defect": "Ca on Sb's site"}, "method": {"name": "r²SCAN+rVV10 supercell at one k-point, searched from several starting structures in PBEsol, corrected for its size, and set against HSE06's band edges", "program": "VASP 6.6.1, with our DFT code for the band edges and the permittivity, and pydefect 0.10.1 for the correction"}, "notes": ["Charges from +1 to −1 were calculated, in a supercell of 48 atoms whose images lie 11.6 Å apart. There, at one mean-value k-point, away from Γ, VASP relaxed eight defect structures with PBEsol, and then, with r²SCAN+rVV10, the best at each charge that the defect held. A relaxation stops, often at its first step in the second functional, once it is predicted to gain under 4 meV more in the first or 8 meV in the second, and that gain is counted. One that runs out of steps may have up to 50 meV left. The size correction (after Kumagai and Oba) uses a static permittivity of 28 to 100 by axis.", "Only the nearest neighbours are listed, so longer bonds may be left out.", "The remaining notes are on the crystal's structure and ground state.", "r²SCAN+rVV10 puts Cu's and Ag's filled d levels too high, so such a compound's gap is typically 0.6 to 1.1 eV too narrow, and can close.", "With spin–orbit coupling a gap in r²SCAN+rVV10 is usually too narrow, so it needn't be nearer the real one than the gap without."], "caution": "Some of these results are doubtful; see the notes after them.", "structure": {"cell": {"a": 8.771, "b": 4.334, "c": 9.632, "beta": 102}, "sites": [["Ag", "2e", 0.0758, 0.25, 0.0797], ["Ca", "2e", 0.1802, 0.25, 0.7575], ["Sb", "2e", 0.6698, 0.25, 0.6532], ["Te", "2e", 0.0972, 0.25, 0.3831], ["Te", "2e", 0.5792, 0.25, 0.3379], ["Te", "2e", 0.7372, 0.25, 0.9901]], "relaxed_in": "r²SCAN+rVV10", "starting_structure": "a calculated one from the Alexandria database"}, "values": {"host_band_gap_eV": 1.22, "stable_charges": [0, -1], "transition_levels": [{"charges": "0/-1", "above_valence_band_eV": 0.0, "below_conduction_band_eV": 1.21, "kind": "shallow acceptor"}], "formation_energy_with_fermi_level_at_valence_band_top_eV": {"0": 0.39, "-1": 0.4}, "formation_energy_with_fermi_level_in_mid_gap_eV": -0.21, "growth_for_these_energies": {"favours_the_defect": "most", "chemical_potentials_from_elements_at_0_K_eV": {"Ca": -3.74, "Sb": -0.14}, "in_equilibrium_with": ["the phases into which the crystal would decompose, in its place", "solid Ag₂Te from the Materials Project", "solid CaTe from the Materials Project", "solid Sb₂Te₃ from the Materials Project", "solid AgSb₆Te₁₀ (structure by analogy)"]}, "opposite_growth": {"chemical_potentials_from_elements_at_0_K_eV": {"Ca": -3.64, "Sb": 0.0}, "in_equilibrium_with": ["the phases into which the crystal would decompose, in its place", "elemental Sb", "solid CaTe from the Materials Project", "solid Sb₂Te₃ from the Materials Project"], "adds_to_formation_energy_eV": 0.05}}, "ground_state": {"method": "r²SCAN+rVV10", "program": "our DFT code", "energy_above_hull_meV_per_atom": 73, "magnetic_order": "none"}, "notes_on_the_results": {"notes": ["Aligned by the mean electrostatic potential, HSE06's valence-band top lies 0.26 eV below r²SCAN+rVV10's, and its conduction-band bottom 0.06 eV above r²SCAN+rVV10's, whose gap is 0.90 eV with the supercell's settings. These values leave out spin–orbit coupling, which narrows the ground state's gap by 0.22 eV. Unless it is said below, a deep level stays put while those edges move, so its depth changes by that edge's shift.", "The level (0/−1) is shallow: no deeper state of its hole was found by a search that began in PBEsol, and a hydrogen-like model with a calculated band mass of 0.52 free-electron masses binds it by under 0.01 eV.", "At a charge of −1, it has 6 Te at 3.09 to 3.18 Å and 2 Ag at 3.61 Å, where Sb had 6 Te at 2.97 to 3.18 Å and 2 Ag at 3.73 Å.", "These energies put the crystal 73 meV per atom above its competing phases of other formulas, so it is taken as level with them, which narrows the chemical potentials' range or fixes them.", "With the Fermi level less than 0.82 eV below the conduction-band bottom its energy is below zero, so it would form until it had pushed the Fermi level back. No growth is in equilibrium with so unstable a crystal. Its own atoms' chemical potentials are on average 0.07 eV higher than those that are used, and one element's may be many times that, which would shift the formation energies, but not the levels."], "on_the_method": {"known_error": "This sort of defect wasn't checked systematically, but donors' levels deeper than 0.1 eV were 0.4 eV from measured ones on average, and anion vacancies' 0.6 eV; formation energies were 0.5 eV off for Schottky and Frenkel pairs, nearly all in halides, and a like calculation of neutral oxygen vacancies was 0.8 eV off."}}, "run_times": {"this_property": ["Our DFT code, r²SCAN single point, 2 runs (12 atoms): 12 s (30 k-points) and 23 s (120 k-points) on 4 vCPUs (AMD EPYC).", "Our DFT code, r²SCAN single point with band energies (12 atoms, 72 k-points, bands at 92 k-points): 21 s on 16 vCPUs (AMD EPYC).", "Our DFT code, r²SCAN single point with band energies, 3 runs (12 atoms): from 26 s (72 k-points, bands at 21 k-points) to 33 s (70 k-points, bands at 4 k-points) on 4 vCPUs, summing to 88 s.", "Our DFT code, HSE06 single point with band energies (12 atoms, 48 k-points, bands at 4 k-points): 3.1 min on 16 vCPUs (AMD EPYC).", "Our DFT code, HSE06 single point (12 atoms, 48 k-points): 1.9 min on 16 vCPUs (AMD EPYC).", "Our DFT code, r²SCAN DFPT Γ-point phonons, permittivity and Born charges with their ground state (12 atoms, 72 k-points, 216-point k-mesh for the density and further k-points of its own for the field's response): 8.4 min on 16 vCPUs (Intel Xeon).", "pydefect, finite-size charge corrections, 7 runs: 2 s each on 4 vCPUs (Intel Xeon), summing to 14 s.", "Its runs, timed or not, include those on the perfect crystal, and any on an element, but not those behind its hull of competing phases."]}}